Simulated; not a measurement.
{"material": "amorphous Sr₀.₈Zr₀.₂O₀.₈₇N₀.₂₂ on Si₃Ge", "family": "amorphous insulators on silicon, germanium and other cubic channels", "design": {"channel": "Si3Ge", "host": "Sr", "guest": "Zr", "share": 0.2, "nitrogen": 0.2}, "what": "one periodic stack of amorphous Sr₀.₈Zr₀.₂O₀.₈₇N₀.₂₂ and Si₃Ge(001), with two interfaces", "formula": "Sr44Zr11Ge24N14O61Si64", "method": "A stack is periodic, with two abrupt interfaces on Si₃Ge(001), and has no native oxide, interlayer, hydrogen or fixed charge. The insulator has just enough extra anions to take the electrons of the faces' cut bonds. The channel is an unstrained, ordered cell of eight atoms, and not a random alloy. The insulator was melted and quenched between the faces by the learned potential PET-MAD, with every mass set to 25 u, under restraints that keep the channel whole, its back bonds free of anions, the anions apart and the film unpolarised. Then r²SCAN relaxed it for up to about eight steps at one k-point, with the channel's inner planes held, and lined up the two sides by the potentials at their atoms. The insulator's edges are medians over 5 cells of the glass alone, which PET-MAD quenched and r²SCAN relaxed. They are from PBE0 with 1/ε∞ of exact exchange, in one snapshot of PET-MAD's zero-point and 300 K vibrations. The channel's edges are HSE06's at r²SCAN's lattice, with the valence edge raised as spin–orbit coupling raises r²SCAN's. The code is our DFT code, but for the channel's lattice and spin–orbit shift and the glass's ε∞, which are VASP's.", "check_against_measurements": {"summary": "This method failed its check, against internal photoemission from one group on 12 channels and photoemission from seven groups on silicon. Between channels, a change in the insulator's conduction edge over the channel's valence edge was 0.68 eV off (root mean square), where 0.5 was allowed and predicting no change gives 0.70. A change of insulator was 0.69 eV off for electrons, against 0.64, and 0.87 for holes, against 0.92. Without silica, both were about twice as far off as predicting no change. Against internal photoemission, the conduction edges of insulators other than silica lay 0.5 eV too low on silicon, on average, and 0.5 eV too high on germanium. Barriers for holes were 0.7 eV too high on average, and Al₂O₃'s and HfO₂'s on silicon 0.9 to 2.3 eV too high. Nine of the alloy channels weren't compared, SiGe among them. The channel's gap, which the barrier for electrons subtracts, is unchecked, as are the density, the permittivity and the bonds.", "properties": {}}, "caveats": ["The potential feels no long-range field, and it sets where the ions near the interface end up, and so the interface's dipole. Melting eight pairs again in r²SCAN moved their mean barriers by up to 0.7 eV, and the standard errors leave that out.", "A stack has a gap if r²SCAN gives it over 0.3 eV at its one k-point. The others are averaged in, and the mean is unsound if they are the majority.", "By our own rule, a cell is partly crystallised if its cations' strongest Bragg peak is over half a perfect crystal's. Glassy ones have 0.15 to 0.4 of it, and some lie between.", "The hybrid's gaps of these glasses can miss those of real films by about 2 eV either way. Silica's is 9.9 eV against a measured 8.9 (Afanas'ev and Stesmans, 2000)."], "this_stack": {"electron_barrier_ev": 1.241, "hole_barrier_ev": 0.752, "r2scan_gap_at_one_k_point_ev": 0.503}, "mean_of_all_stacks": {"electron_barrier_ev": null, "hole_barrier_ev": null, "percent_with_a_gap": 40.0}, "partly_crystallised": false, "strongest_bragg_peak_of_the_cations": 0.369, "mean_atom_of_the_channel_faces": {"bonds_to_insulator_anions": 1.875, "bonds_to_insulator_cations": 0.0, "bonds_along_the_face": 0.125, "share_with_under_four_bonds": 0.0}, "largest_force_left_ev_angstrom": 0.067, "quench_ps": 13.8, "structure_from_learned_potential": {"lattice_angstrom": [[10.99, 0.0, 0.0], [0.0, 10.99, 0.0], [0.0, 0.0, 35.468]], "sites_fractional": [["Si", 0.0103, 0.0202, 0.3894], ["Si", 0.2198, 0.2232, 0.3893], ["Si", 0.9732, 0.4822, 0.3835], ["Si", 0.2811, 0.7982, 0.3937], ["Si", 0.4477, 0.9562, 0.3889], ["Si", 0.7664, 0.2726, 0.3946], ["Si", 0.5191, 0.5175, 0.3913], ["Si", 0.7272, 0.7319, 0.3869], ["Ge", 0.1174, 0.3659, 0.3483], ["Si", 0.3692, 0.1203, 0.3512], ["Ge", 0.1229, 0.875, 0.3516], ["Si", 0.3744, 0.6346, 0.3529], ["Ge", 0.6222, 0.3706, 0.3511], ["Si", 0.8729, 0.1344, 0.3516], ["Ge", 0.6131, 0.8761, 0.3507], ["Si", 0.871, 0.6293, 0.3473], ["Si", 0.9948, 0.2449, 0.3089], ["Ge", 0.2473, 0.9989, 0.3099], ["Si", 0.0013, 0.7506, 0.3105], ["Ge", 0.2516, 0.5027, 0.3123], ["Si", 0.497, 0.246, 0.3118], ["Ge", 0.7493, 0.003, 0.3121], ["Si", 0.4963, 0.7469, 0.3101], ["Ge", 0.7461, 0.4976, 0.3097], ["Si", 0.1236, 0.1264, 0.2711], ["Si", 0.3764, 0.3736, 0.2711], ["Si", 0.1236, 0.6264, 0.2711], ["Si", 0.3764, 0.8736, 0.2711], ["Si", 0.6236, 0.1264, 0.2711], ["Si", 0.8764, 0.3736, 0.2711], ["Si", 0.6236, 0.6264, 0.2711], ["Si", 0.8764, 0.8736, 0.2711], ["Si", 0.9986, 0.0014, 0.2332], ["Si", 0.2514, 0.2486, 0.2332], ["Si", 0.9986, 0.5014, 0.2332], ["Si", 0.2514, 0.7486, 0.2332], ["Si", 0.4986, 0.0014, 0.2332], ["Si", 0.7514, 0.2486, 0.2332], ["Si", 0.4986, 0.5014, 0.2332], ["Si", 0.7514, 0.7486, 0.2332], ["Ge", 0.1236, 0.3736, 0.1945], ["Si", 0.3764, 0.1264, 0.1945], ["Ge", 0.1236, 0.8736, 0.1945], ["Si", 0.3764, 0.6264, 0.1945], ["Ge", 0.6236, 0.3736, 0.1945], ["Si", 0.8764, 0.1264, 0.1945], ["Ge", 0.6236, 0.8736, 0.1945], ["Si", 0.8764, 0.6264, 0.1945], ["Si", 0.9986, 0.2486, 0.1549], ["Ge", 0.2514, 0.0014, 0.1549], ["Si", 0.9986, 0.7486, 0.1549], ["Ge", 0.2514, 0.5014, 0.1549], ["Si", 0.4986, 0.2486, 0.1549], ["Ge", 0.7514, 0.0014, 0.1549], ["Si", 0.4986, 0.7486, 0.1549], ["Ge", 0.7514, 0.5014, 0.1549], ["Si", 0.1236, 0.1264, 0.1162], ["Si", 0.3764, 0.3736, 0.1162], ["Si", 0.1236, 0.6264, 0.1162], ["Si", 0.3764, 0.8736, 0.1162], ["Si", 0.6236, 0.1264, 0.1162], ["Si", 0.8764, 0.3736, 0.1162], ["Si", 0.6236, 0.6264, 0.1162], ["Si", 0.8764, 0.8736, 0.1162], ["Si", 0.0002, 0.0028, 0.078], ["Si", 0.2499, 0.2508, 0.0772], ["Si", 0.0023, 0.4975, 0.0774], ["Si", 0.2517, 0.7499, 0.0774], ["Si", 0.4951, 0.0062, 0.0765], ["Si", 0.7496, 0.2494, 0.078], ["Si", 0.496, 0.5032, 0.0793], ["Si", 0.752, 0.7504, 0.0776], ["Ge", 0.1195, 0.3676, 0.0365], ["Si", 0.3778, 0.1389, 0.0362], ["Ge", 0.1279, 0.8774, 0.0386], ["Si", 0.381, 0.6291, 0.0389], ["Ge", 0.6096, 0.3678, 0.0412], ["Si", 0.8848, 0.1376, 0.0396], ["Ge", 0.6249, 0.8803, 0.0388], ["Si", 0.8826, 0.6257, 0.0396], ["Si", 0.017, 0.2291, 0.9927], ["Ge", 0.2287, 0.0352, 0.9981], ["Si", 0.982, 0.7703, 0.0007], ["Ge", 0.2705, 0.4797, 0.0008], ["Si", 0.4753, 0.284, 0.9933], ["Ge", 0.7721, 0.0033, 0.0004], ["Si", 0.5308, 0.7293, 0.0007], ["Ge", 0.7322, 0.5074, 0.0061], ["Zr", 0.754, 0.2542, 0.9439], ["Zr", 0.6563, 0.2022, 0.684], ["N", 0.2424, 0.0398, 0.6629], ["O", 0.039, 0.1857, 0.505], ["O", 0.1822, 0.4815, 0.495], ["O", 0.7643, 0.7708, 0.4294], ["Sr", 0.1296, 0.0051, 0.4776], ["O", 0.8983, 0.5716, 0.4927], ["N", 0.8172, 0.9646, 0.8069], ["O", 0.6327, 0.6277, 0.9887], ["Sr", 0.8917, 0.1685, 0.7587], ["N", 0.3146, 0.8418, 0.7135], ["N", 0.2427, 0.7724, 0.4387], ["O", 0.6341, 0.6175, 0.3938], ["O", 0.0296, 0.7869, 0.8255], ["O", 0.0342, 0.7432, 0.9585], ["O", 0.6794, 0.181, 0.7399], ["Sr", 0.1843, 0.6709, 0.8566], ["Zr", 0.2874, 0.4228, 0.9151], ["Sr", 0.7479, 0.0325, 0.8739], ["N", 0.3723, 0.3788, 0.9738], ["N", 0.7433, 0.2582, 0.8902], ["O", 0.1914, 0.31, 0.5757], ["Zr", 0.0409, 0.2255, 0.5585], ["Sr", 0.7792, 0.4049, 0.8326], ["O", 0.7569, 0.4481, 0.9599], ["N", 0.5055, 0.0293, 0.8745], ["Sr", 0.0364, 0.2597, 0.8745], ["O", 0.4755, 0.3842, 0.5992], ["Sr", 0.5563, 0.7341, 0.7011], ["O", 0.1637, 0.7864, 0.6297], ["Sr", 0.5071, 0.2706, 0.8683], ["O", 0.5601, 0.3735, 0.8113], ["O", 0.8747, 0.8709, 0.9932], ["Sr", 0.7999, 0.5091, 0.7255], ["Sr", 0.4868, 0.3337, 0.7465], ["O", 0.4938, 0.6419, 0.6413], ["O", 0.7513, 0.1208, 0.6428], ["O", 0.562, 0.9578, 0.6893], ["Zr", 0.569, 0.477, 0.6378], ["Sr", 0.5288, 0.6835, 0.5709], ["Zr", 0.1728, 0.8786, 0.6774], ["Zr", 0.0045, 0.9662, 0.822], ["O", 0.2039, 0.5403, 0.9579], ["Zr", 0.1097, 0.3904, 0.7032], ["O", 0.0427, 0.5522, 0.7204], ["Sr", 0.6942, 0.5499, 0.4633], ["O", 0.7768, 0.7051, 0.6999], ["Sr", 0.4733, 0.5816, 0.8064], ["Sr", 0.6287, 0.5905, 0.9167], ["Sr", 0.8583, 0.9505, 0.5476], ["N", 0.965, 0.2813, 0.6952], ["O", 0.8222, 0.5592, 0.8825], ["Sr", 0.1117, 0.6498, 0.5304], ["O", 0.1213, 0.1158, 0.4034], ["O", 0.4894, 0.5562, 0.7403], ["Sr", 0.0008, 0.3876, 0.4723], ["N", 0.6155, 0.9626, 0.5181], ["Sr", 0.624, 0.9592, 0.6216], ["O", 0.299, 0.973, 0.9569], ["Sr", 0.8808, 0.4042, 0.6291], ["Sr", 0.285, 0.6018, 0.727], ["Sr", 0.2612, 0.5229, 0.4352], ["Sr", 0.965, 0.5273, 0.9336], ["Sr", 0.2775, 0.8723, 0.7833], ["O", 0.0476, 0.0059, 0.7663], ["O", 0.9799, 0.0394, 0.8766], ["Sr", 0.3437, 0.4171, 0.5348], ["O", 0.4258, 0.4984, 0.8895], ["Sr", 0.2665, 0.0426, 0.8899], ["O", 0.7714, 0.8157, 0.5927], ["Sr", 0.6528, 0.3498, 0.5533], ["Sr", 0.2714, 0.7555, 0.9517], ["Sr", 0.0608, 0.5008, 0.7897], ["Sr", 0.4876, 0.2489, 0.4456], ["Sr", 0.9056, 0.7398, 0.6425], ["O", 0.4883, 0.2412, 0.5165], ["N", 0.1065, 0.1189, 0.9754], ["O", 0.7048, 0.51, 0.6035], ["O", 0.6187, 0.5496, 0.5262], ["Sr", 0.815, 0.7221, 0.8375], ["O", 0.0119, 0.8458, 0.5117], ["O", 0.189, 0.0308, 0.8286], ["O", 0.2325, 0.4232, 0.6633], ["N", 0.7106, 0.2158, 0.4336], ["Sr", 0.9785, 0.9677, 0.9387], ["O", 0.6406, 0.7796, 0.8801], ["Sr", 0.9804, 0.7387, 0.4494], ["O", 0.2568, 0.6345, 0.7954], ["O", 0.3191, 0.6515, 0.5569], ["Zr", 0.4739, 0.065, 0.5345], ["O", 0.2182, 0.3699, 0.749], ["O", 0.0329, 0.0642, 0.5851], ["O", 0.043, 0.5401, 0.419], ["O", 0.2698, 0.288, 0.4263], ["O", 0.9563, 0.9643, 0.428], ["O", 0.9475, 0.2907, 0.9561], ["O", 0.8455, 0.5711, 0.7893], ["O", 0.8815, 0.3066, 0.5689], ["Sr", 0.5256, 0.0029, 0.9493], ["Zr", 0.4868, 0.8536, 0.8626], ["Sr", 0.719, 0.9959, 0.4494], ["O", 0.9852, 0.2953, 0.8097], ["Sr", 0.9715, 0.0938, 0.6538], ["N", 0.6685, 0.3843, 0.6778], ["O", 0.4407, 0.0457, 0.59], ["O", 0.4879, 0.8277, 0.8065], ["O", 0.8713, 0.386, 0.4025], ["O", 0.1313, 0.4753, 0.8873], ["Sr", 0.91, 0.8133, 0.7438], ["Sr", 0.5981, 0.0122, 0.7796], ["Sr", 0.195, 0.1709, 0.7778], ["O", 0.4711, 0.1965, 0.6818], ["Zr", 0.3963, 0.0243, 0.701], ["O", 0.994, 0.5801, 0.5991], ["O", 0.4865, 0.78, 0.9606], ["O", 0.3199, 0.8104, 0.8857], ["N", 0.7627, 0.0569, 0.9516], ["N", 0.4849, 0.4756, 0.4347], ["Sr", 0.4234, 0.8274, 0.4784], ["O", 0.4916, 0.9875, 0.4321], ["O", 0.5628, 0.2282, 0.9603], ["Sr", 0.2179, 0.5796, 0.6158], ["O", 0.2801, 0.2606, 0.8916], ["Sr", 0.2314, 0.9413, 0.5849], ["Sr", 0.8235, 0.6196, 0.555], ["Sr", 0.3278, 0.2393, 0.6282], ["O", 0.99, 0.8971, 0.6861], ["O", 0.3213, 0.9773, 0.5163], ["O", 0.3889, 0.0817, 0.7552]]}, "structure_after_r2scan": {"lattice_angstrom": [[10.99, 0.0, 0.0], [0.0, 10.99, 0.0], [0.0, 0.0, 35.468]], "sites_fractional": [["Si", 0.017, 0.0192, 0.3902], ["Si", 0.2248, 0.2237, 0.3893], ["Si", 0.9804, 0.4813, 0.3845], ["Si", 0.2901, 0.8006, 0.3951], ["Si", 0.4535, 0.9595, 0.3878], ["Si", 0.7731, 0.2743, 0.3963], ["Si", 0.5231, 0.516, 0.3927], ["Si", 0.73, 0.7299, 0.3876], ["Ge", 0.1204, 0.3654, 0.3487], ["Si", 0.3715, 0.1211, 0.3511], ["Ge", 0.1267, 0.872, 0.3507], ["Si", 0.3748, 0.6316, 0.3517], ["Ge", 0.6257, 0.3698, 0.3499], ["Si", 0.875, 0.1312, 0.351], ["Ge", 0.6168, 0.8737, 0.3508], ["Si", 0.8754, 0.6288, 0.3489], ["Si", 0.9963, 0.2461, 0.3091], ["Ge", 0.2493, 0.0001, 0.3097], ["Si", 0.0007, 0.7496, 0.3105], ["Ge", 0.2516, 0.5011, 0.3118], ["Si", 0.497, 0.2455, 0.3115], ["Ge", 0.7494, 0.0019, 0.3119], ["Si", 0.4979, 0.7468, 0.3101], ["Ge", 0.7499, 0.5004, 0.3099], ["Si", 0.1236, 0.1264, 0.2711], ["Si", 0.3764, 0.3736, 0.2711], ["Si", 0.1236, 0.6264, 0.2711], ["Si", 0.3764, 0.8736, 0.2711], ["Si", 0.6236, 0.1264, 0.2711], ["Si", 0.8764, 0.3736, 0.2711], ["Si", 0.6236, 0.6264, 0.2711], ["Si", 0.8764, 0.8736, 0.2711], ["Si", 0.9986, 0.0014, 0.2332], ["Si", 0.2514, 0.2486, 0.2332], ["Si", 0.9986, 0.5014, 0.2332], ["Si", 0.2514, 0.7486, 0.2332], ["Si", 0.4986, 0.0014, 0.2332], ["Si", 0.7514, 0.2486, 0.2332], ["Si", 0.4986, 0.5014, 0.2332], ["Si", 0.7514, 0.7486, 0.2332], ["Ge", 0.1236, 0.3736, 0.1945], ["Si", 0.3764, 0.1264, 0.1945], ["Ge", 0.1236, 0.8736, 0.1945], ["Si", 0.3764, 0.6264, 0.1945], ["Ge", 0.6236, 0.3736, 0.1945], ["Si", 0.8764, 0.1264, 0.1945], ["Ge", 0.6236, 0.8736, 0.1945], ["Si", 0.8764, 0.6264, 0.1945], ["Si", 0.9986, 0.2486, 0.1549], ["Ge", 0.2514, 0.0014, 0.1549], ["Si", 0.9986, 0.7486, 0.1549], ["Ge", 0.2514, 0.5014, 0.1549], ["Si", 0.4986, 0.2486, 0.1549], ["Ge", 0.7514, 0.0014, 0.1549], ["Si", 0.4986, 0.7486, 0.1549], ["Ge", 0.7514, 0.5014, 0.1549], ["Si", 0.1236, 0.1264, 0.1162], ["Si", 0.3764, 0.3736, 0.1162], ["Si", 0.1236, 0.6264, 0.1162], ["Si", 0.3764, 0.8736, 0.1162], ["Si", 0.6236, 0.1264, 0.1162], ["Si", 0.8764, 0.3736, 0.1162], ["Si", 0.6236, 0.6264, 0.1162], ["Si", 0.8764, 0.8736, 0.1162], ["Si", 0.001, 0.0014, 0.0785], ["Si", 0.2502, 0.2505, 0.0775], ["Si", 0.0027, 0.4969, 0.0779], ["Si", 0.2518, 0.7493, 0.0776], ["Si", 0.4953, 0.0053, 0.0769], ["Si", 0.7499, 0.2485, 0.0783], ["Si", 0.4971, 0.5018, 0.0794], ["Si", 0.7524, 0.7499, 0.0779], ["Ge", 0.1192, 0.3674, 0.0369], ["Si", 0.3784, 0.1376, 0.0366], ["Ge", 0.1269, 0.8758, 0.0388], ["Si", 0.3801, 0.6273, 0.0392], ["Ge", 0.61, 0.3654, 0.0411], ["Si", 0.8854, 0.1358, 0.0403], ["Ge", 0.624, 0.8788, 0.0394], ["Si", 0.8824, 0.6233, 0.04], ["Si", 0.0172, 0.2277, 0.9938], ["Ge", 0.2282, 0.0335, 0.9992], ["Si", 0.9803, 0.7675, 0.0013], ["Ge", 0.2708, 0.4779, 0.0013], ["Si", 0.4752, 0.2827, 0.9936], ["Ge", 0.7724, 0.9992, 0.002], ["Si", 0.5306, 0.7269, 0.0016], ["Ge", 0.7325, 0.5057, 0.0069], ["Zr", 0.7535, 0.2505, 0.9451], ["Zr", 0.664, 0.2076, 0.6877], ["N", 0.2556, 0.0381, 0.6637], ["O", 0.0456, 0.1659, 0.5038], ["O", 0.1899, 0.4691, 0.4985], ["O", 0.7666, 0.769, 0.4301], ["Sr", 0.1411, 0.9848, 0.4791], ["O", 0.9011, 0.5593, 0.4919], ["N", 0.8181, 0.9598, 0.8076], ["O", 0.6335, 0.6264, 0.9899], ["Sr", 0.8983, 0.1609, 0.7602], ["N", 0.31, 0.834, 0.7153], ["N", 0.2522, 0.7727, 0.4398], ["O", 0.6346, 0.6169, 0.3945], ["O", 0.0214, 0.7802, 0.8274], ["O", 0.0322, 0.7401, 0.9591], ["O", 0.6863, 0.1821, 0.7431], ["Sr", 0.1749, 0.6717, 0.8597], ["Zr", 0.2837, 0.4198, 0.9157], ["Sr", 0.7455, 0.0261, 0.8747], ["N", 0.3721, 0.3773, 0.9744], ["N", 0.7476, 0.2524, 0.8915], ["O", 0.2175, 0.2585, 0.575], ["Zr", 0.0547, 0.2054, 0.5573], ["Sr", 0.7771, 0.3975, 0.8333], ["O", 0.7563, 0.4462, 0.9608], ["N", 0.5037, 0.0261, 0.8795], ["Sr", 0.0311, 0.2535, 0.8771], ["O", 0.5006, 0.3756, 0.6015], ["Sr", 0.5663, 0.7123, 0.7053], ["O", 0.1805, 0.7948, 0.6285], ["Sr", 0.5084, 0.2649, 0.8724], ["O", 0.5587, 0.3716, 0.8156], ["O", 0.8708, 0.865, 0.9935], ["Sr", 0.822, 0.4976, 0.7243], ["Sr", 0.4928, 0.3367, 0.7499], ["O", 0.5082, 0.6384, 0.6408], ["O", 0.7544, 0.1121, 0.6485], ["O", 0.5681, 0.9362, 0.7009], ["Zr", 0.5956, 0.4778, 0.6372], ["Sr", 0.5389, 0.6879, 0.5702], ["Zr", 0.1776, 0.8801, 0.6776], ["Zr", 0.0027, 0.9593, 0.8237], ["O", 0.2007, 0.537, 0.9589], ["Zr", 0.1192, 0.3817, 0.7048], ["O", 0.0545, 0.5444, 0.7219], ["Sr", 0.6991, 0.5427, 0.4652], ["O", 0.7893, 0.6961, 0.6993], ["Sr", 0.4656, 0.5764, 0.8132], ["Sr", 0.6268, 0.5891, 0.9178], ["Sr", 0.8615, 0.9411, 0.5476], ["N", 0.9682, 0.282, 0.6972], ["O", 0.8173, 0.5548, 0.8825], ["Sr", 0.1309, 0.6426, 0.5352], ["O", 0.126, 0.1158, 0.4024], ["O", 0.4836, 0.5559, 0.7471], ["Sr", 0.0095, 0.3772, 0.4745], ["N", 0.6263, 0.9512, 0.5133], ["Sr", 0.634, 0.9416, 0.6314], ["O", 0.2979, 0.9674, 0.9588], ["Sr", 0.9299, 0.4114, 0.6255], ["Sr", 0.2817, 0.6044, 0.733], ["Sr", 0.2677, 0.5193, 0.4387], ["Sr", 0.9607, 0.5248, 0.9338], ["Sr", 0.2787, 0.8702, 0.7858], ["O", 0.0533, 0.9989, 0.7682], ["O", 0.9783, 0.0323, 0.8783], ["Sr", 0.3546, 0.401, 0.5392], ["O", 0.4221, 0.4958, 0.8902], ["Sr", 0.266, 0.0388, 0.8922], ["O", 0.7745, 0.8097, 0.5936], ["Sr", 0.673, 0.3449, 0.5547], ["Sr", 0.2709, 0.7516, 0.9533], ["Sr", 0.0633, 0.4894, 0.7926], ["Sr", 0.4909, 0.2402, 0.4482], ["Sr", 0.9154, 0.7369, 0.6416], ["O", 0.5069, 0.2315, 0.5188], ["N", 0.1082, 0.1193, 0.9763], ["O", 0.7413, 0.5007, 0.6055], ["O", 0.634, 0.5462, 0.5285], ["Sr", 0.8088, 0.7146, 0.8358], ["O", 0.0164, 0.831, 0.5122], ["O", 0.1894, 0.019, 0.8315], ["O", 0.2226, 0.4103, 0.6598], ["N", 0.7162, 0.2216, 0.4354], ["Sr", 0.9786, 0.9679, 0.9409], ["O", 0.6403, 0.7753, 0.8808], ["Sr", 0.9811, 0.7274, 0.4517], ["O", 0.2518, 0.6312, 0.7996], ["O", 0.3362, 0.6226, 0.5603], ["Zr", 0.494, 0.0538, 0.5359], ["O", 0.2276, 0.3609, 0.7506], ["O", 0.0295, 0.0511, 0.5853], ["O", 0.0518, 0.5342, 0.4204], ["O", 0.2748, 0.2862, 0.4268], ["O", 0.9648, 0.9601, 0.4282], ["O", 0.9472, 0.2884, 0.9573], ["O", 0.851, 0.5568, 0.7894], ["O", 0.9065, 0.304, 0.5679], ["Sr", 0.5246, 0.0001, 0.9514], ["Zr", 0.4859, 0.8518, 0.8649], ["Sr", 0.7305, 0.9961, 0.4487], ["O", 0.9909, 0.2844, 0.8115], ["Sr", 0.9726, 0.0944, 0.6547], ["N", 0.6586, 0.3912, 0.6836], ["O", 0.4709, 0.0216, 0.5913], ["O", 0.4873, 0.8245, 0.8091], ["O", 0.8753, 0.3866, 0.4024], ["O", 0.1272, 0.4703, 0.888], ["Sr", 0.9209, 0.8076, 0.7432], ["Sr", 0.6059, 0.9957, 0.776], ["Sr", 0.1993, 0.1657, 0.7824], ["O", 0.4828, 0.1794, 0.6849], ["Zr", 0.4022, 0.013, 0.7049], ["O", 0.0207, 0.5865, 0.5966], ["O", 0.4864, 0.7761, 0.9612], ["O", 0.3202, 0.8047, 0.8875], ["N", 0.7613, 0.0545, 0.9536], ["N", 0.4903, 0.4695, 0.4353], ["Sr", 0.4484, 0.833, 0.4755], ["O", 0.5001, 0.9965, 0.4303], ["O", 0.5605, 0.2277, 0.9599], ["Sr", 0.2541, 0.5937, 0.6219], ["O", 0.2786, 0.2572, 0.8928], ["Sr", 0.2463, 0.9614, 0.589], ["Sr", 0.8374, 0.6185, 0.5542], ["Sr", 0.3458, 0.2385, 0.6327], ["O", 0.9933, 0.896, 0.6853], ["O", 0.3404, 0.9704, 0.517], ["O", 0.387, 0.069, 0.7583]]}, "definitions": "The barrier for holes is the channel's valence edge less the insulator's, and that for electrons is the insulator's conduction edge less the channel's. By our own rule, the glass's valence edge passes over one filled level for every 20 anions, which in oxides usually puts it 0.2 to 0.7 eV under the highest, and with nitrogen can put it further. Its conduction edge passes over up to as many empty levels that are spread over fewer than ten atoms.", "notes_on_the_results": {"why_null": "Most of this design's stacks have no gap, so charge can cross their interfaces and pin the line-up. The mean barriers are left null, as are those of each stack with no gap."}, "run_times": ["r²SCAN and HSE06 on the channel's crystal in our DFT code (8 atoms): 120 s on 16 vCPUs (Intel Xeon).", "melt, quench and vibrations of the glass with PET-MAD, 6 runs (96 atoms): 698 to 1,568 s each on 4 vCPUs (AMD EPYC, Intel Xeon).", "r²SCAN relaxation of the glass in our DFT code, with no result: 223 s on 16 vCPUs (AMD EPYC).", "r²SCAN relaxation of the glass in our DFT code, 5 runs (96 atoms): 232 to 1,030 s each on 16 vCPUs (AMD EPYC, Intel Xeon).", "levels of the glass in our DFT code, once with HSE06 and twice with dielectric-dependent PBE0, 5 runs (96 atoms): 337 to 606 s each on 16 vCPUs (AMD EPYC, Intel Xeon).", "melt and quench of the insulator on the channel with PET-MAD, 10 runs (218 atoms): 404 to 1,554 s each on 16 vCPUs (AMD EPYC, Intel Xeon).", "r²SCAN relaxation of the stack in our DFT code, 10 runs (218 atoms): 232 to 1,118 s each on 16 vCPUs (AMD EPYC, Intel Xeon)."]}